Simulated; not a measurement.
{"formula": "VB2O4", "space_group": "C2/c", "property": "relaxed structure and formation energy", "method": {"name": "r²SCAN+U (U = 1 eV on V)", "program": "dft", "known_error": "On oxides and halides with a U in our tests, it missed measured formation enthalpies by 0.03 eV per atom and volumes by 1% on average. Its competing phases and elements may have used any of our builds. Put on one zero, their energies agreed within 0.13 meV per atom in nine of ten, but about one magnetic run in fifty ended in another state."}, "notes": ["A learned potential took the relaxation's first steps, and DFT finished it. No distortion of lower symmetry was looked for, except any that an order of spins or orbitals brings, so the crystal may be unstable against one.", "The hull is built from a list of measured and predicted phases of these elements, in the same method. Most of those were relaxed by a learned potential and then loosely by DFT, which in a few left the potential's cell as it was.", "The energies of the metals with a U, and of O₂, F₂ and Cl₂, each have a shift that is fitted to measured formation enthalpies.", "A label such as O1 counts that element's sites, in the structure's order.", "The formation energy is relative to V's fitted energy, α-rhombohedral B and O₂'s fitted energy.", "Our list of phases has no other structure of this formula, so none was compared.", "Its gap is called direct or indirect in the zone of the magnetic cell, which is twice as large as the crystal's primitive cell and folds its bands.", "In our tests on oxides, the gap in r²SCAN with a U missed measured ones by 0.5 eV on average, and was about as often too wide as too narrow.", "r²SCAN+U can choose the wrong magnetic order, or give one to a crystal that really has none."], "structure": {"cell": {"a": 9.576, "b": 5.574, "c": 4.443, "beta": 108.67}, "sites": [["V", "4e", 0, 0.1413, 0.25], ["B", "8f", 0.1864, 0.3928, 0.8752], ["O", "8f", 0.1389, 0.4128, 0.5334], ["O", "8f", 0.1481, 0.1508, 0.9797]], "relaxed_in": "r²SCAN+U (U = 1 eV on V)", "before_relaxation": {"source": "a calculated one from the Open Quantum Materials Database", "space_group": "C2/c", "cell": {"a": 9.571, "b": 5.672, "c": 4.466, "beta": 109.15}, "sites": [["V", "4e", 0, 0.1567, 0.25], ["B", "8f", 0.1884, 0.3925, 0.8777], ["O", "8f", 0.1408, 0.4179, 0.5367], ["O", "8f", 0.1467, 0.1522, 0.9722]]}}, "values": {"formation_energy_eV_per_atom": -2.546, "energy_above_hull_meV_per_atom": 0, "band_gap_eV": 3.66, "gap_is_direct": false, "least_direct_gap_eV": 3.68, "density_g_per_cm3": 4.04, "volume_Å3_per_atom": 8.02, "magnetic_order": "antiferromagnetic", "kind_of_order_is_decided_in_this_method": true, "net_moment_μB_per_formula_unit": 0.0, "dimensions_of_bonding": 3, "is_polar": false, "nearest_neighbours_Å": {"B–O": 1.44, "V–O": 2.13}, "neighbours": {"V": "6 O (2 at 2.13, 2 at 2.14 and 2 at 2.19 Å) and 2 V at 2.72 Å [VO₆ octahedron, angles 80 to 102°]", "B": "4 O (2 at 1.44, 1 at 1.51 and 1 at 1.53 Å)", "O1": "2 B at 1.44 Å (122° apart) and 1 V at 2.14 Å", "O2": "2 B at 1.51 and 1.53 Å (87° apart) and 2 V at 2.13 and 2.19 Å"}, "lowest_mixture_of_other_formulas": [{"formula": "B2O3", "space_group": "P3_121", "share_of_atoms": 0.551, "formation_energy_eV_per_atom": -2.632, "structure_is_from": "the Materials Project"}, {"formula": "V3O2(BO3)", "space_group": "Pbam", "share_of_atoms": 0.429, "formation_energy_eV_per_atom": -2.472, "structure_is_from": "the Materials Project"}, {"formula": "B6O", "space_group": "R-3m", "share_of_atoms": 0.021, "formation_energy_eV_per_atom": -0.774, "structure_is_from": "the Materials Project"}], "energy_above_that_mixture_meV_per_atom": -21}, "notes_on_the_results": {"notes": ["Through its 6 O, V shares edges with 2 V, and corners with 12 B. Through its 4 O, B shares an edge with 1 B, and corners with 6 V and 2 B (B–O–B 122°).", "The relaxed crystal is itself among the listed phases, one from OQMD.", "Occupations of the d shells' natural orbitals, out of 1 for each spin, with U = 1 eV on V: V, majority 0.99, 0.96 × 2, 0.14, 0.13 and minority 0.12 × 2, 0.06 × 2, 0.03."]}, "run_times": {"relaxation_and_ground_state": ["The learned potential PET-OMat, first guess at the structure, which DFT may not use (14 atoms): 11 s on 4 vCPUs (AMD EPYC).", "r²SCAN+U single point, 8 runs: from 7 s (14 atoms, 80 k-points, spin-polarised, light settings) to 15 s (28 atoms, 40 k-points, spin-polarised, light settings) on 4 vCPUs (AMD EPYC), summing to 78 s.", "r²SCAN+U single point, 9 runs (spin-polarised): from 7 s (28 atoms, 40 k-points, light settings) to 23 s (28 atoms, 200 k-points) on 16 vCPUs (AMD EPYC), summing to 1.8 min.", "r²SCAN+U relaxation, 4 runs: from 8 s (14 atoms, 384 k-points, 2 steps) to 16 s (28 atoms, 40 k-points, spin-polarised, 7 steps) on 16 vCPUs (AMD EPYC), summing to 45 s.", "r²SCAN+U relaxation (14 atoms, 80 k-points, 8 steps): 11 s on 4 vCPUs (AMD EPYC).", "r²SCAN+U single point with band energies, 2 runs (28 atoms, 200 k-points, spin-polarised): 19 s (bands at 32 k-points) and 30 s (bands at 99 k-points) on 16 vCPUs (AMD EPYC).", "Together these used 60 vCPU-minutes."]}}